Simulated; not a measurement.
{"formula": "Y2ZnS4", "space_group": "Pnma", "property": "Seebeck coefficient against doping and temperature", "of": {"carriers": "holes"}, "method": {"name": "Boltzmann equation at a constant relaxation time, on r²SCAN's bands with spin–orbit coupling", "program": "The DFT code and BoltzTraP2 26.3.1", "known_error": "In our only tests with gaps over 1 eV in r²SCAN, on three oxides and TiCoSb, whose gaps reach 2.2 eV, it fell short of all 14 measured coefficients, typically by a third. Our checks add no k-points between the lines that a note describes, so a value can occasionally be off by several times what they show, above all where many bands cross near an edge, as in a supercell."}, "notes": ["Each mass is that of one parabolic band with as many holes and the same conductivity or Seebeck coefficient.", "The values without an axis are for grains of all orientations side by side.", "While one sign of carrier conducts, the coefficient depends on how the relaxation time changes with energy, and not on its length. The second set of values has scattering in proportion to the density of states, which in doped crystals missed measurements by more, nearly always falling short, and sometimes had the wrong sign.", "Doping only moves the Fermi level in the static crystal's bands, which is crude at 10²¹ per cm³. Phonon drag and polarons are left out, and whether the crystal can be so doped or so heated isn't calculated.", "The remaining notes are on the crystal's structure and ground state.", "The gap in r²SCAN is typically 20 to 30% too narrow, by our tests."], "caution": "The crystal's structure or ground state is in some doubt; see the notes after the results.", "values": {"net_doping_per_cm3": [1e+18, 1e+19, 1e+20, 1e+21], "seebeck_coefficient_microvolt_per_K": {"300 K": [504, 312, 154, 49], "600 K": [630, 433, 246, 91], "900 K": [694, 496, 301, 126]}, "seebeck_coefficient_with_scattering_by_density_of_states_microvolt_per_K": {"300 K": [408, 217, 76, 14], "600 K": [532, 336, 157, 30], "900 K": [604, 406, 216, 55]}, "seebeck_coefficient_by_axis_microvolt_per_K": {"a": {"300 K": [482, 291, 140, null], "600 K": [607, 410, 225, null], "900 K": [674, 476, 283, null]}, "b": {"300 K": [518, 325, 162, 56], "600 K": [643, 446, 257, 94], "900 K": [701, 503, 308, 127]}, "c": {"300 K": [525, 332, 163, 58], "600 K": [645, 448, 258, 100], "900 K": [705, 507, 312, 134]}}, "conductivity_over_relaxation_time_1e18_per_ohm_m_s": {"300 K": [0.031, 0.3, 2.7, 21], "600 K": [0.025, 0.25, 2.3, 18], "900 K": [0.019, 0.19, 1.9, 15]}, "conductivity_over_relaxation_time_by_axis_1e18_per_ohm_m_s": {"a": {"300 K": [0.041, 0.39, 3.1, 18], "600 K": [0.027, 0.27, 2.5, 16], "900 K": [0.019, 0.19, 1.8, null]}, "b": {"300 K": [0.025, 0.25, 2.4, 22], "600 K": [0.022, 0.22, 2.2, 18], "900 K": [0.019, 0.19, 1.8, 15]}, "c": {"300 K": [0.026, 0.26, 2.6, 23], "600 K": [0.024, 0.24, 2.4, 20], "900 K": [0.02, 0.2, 2.0, 16]}}, "fermi_level_below_the_valence_band_top_eV": {"300 K": [-0.08, -0.02, 0.06, 0.22], "600 K": [-0.23, -0.11, 0.01, 0.2], "900 K": [-0.42, -0.24, -0.06, 0.16]}, "conductivity_mass_in_electron_masses": {"300 K": [0.92, 0.94, 1.0, 1.4], "600 K": [1.1, 1.1, 1.2, 1.6], "900 K": [1.5, 1.5, 1.5, 1.9]}, "seebeck_mass_in_electron_masses": {"300 K": [1.1, 1.1, 1.4, 1.6], "600 K": [1.4, 1.5, 1.5, 1.6], "900 K": [1.6, 1.6, 1.6, 1.6]}, "highest_power_factor_over_relaxation_time_1e10_W_per_m_K2_s": {"300 K": 7.6, "600 K": 19, "900 K": 26}, "doping_at_that_power_factor_per_cm3": {"300 K": 4e+20, "600 K": 4e+20, "900 K": 5e+20}, "seebeck_coefficient_at_that_power_factor_microvolt_per_K": {"300 K": 93, "600 K": 148, "900 K": 172}, "with_a_coefficient_of_at_least_100_microvolt_per_K": {"highest_power_factor_over_relaxation_time_1e10_W_per_m_K2_s": {"300 K": 7.6}, "doping_at_that_power_factor_per_cm3": {"300 K": 3e+20}, "seebeck_coefficient_at_that_power_factor_microvolt_per_K": {"300 K": 101}}, "gap_of_these_bands_eV": 2.75}, "structure": {"cell": {"a": 13.518, "b": 7.892, "c": 6.306}, "sites": [["Y", "4a", 0, 0, 0], ["Y", "4c", 0.2336, 0.25, 0.4947], ["Zn", "4c", 0.4081, 0.25, 0.912], ["S", "4c", 0.0687, 0.25, 0.7414], ["S", "4c", 0.4096, 0.25, 0.2738], ["S", "8d", 0.1679, 0.5158, 0.2463]], "relaxed_in": "r²SCAN", "starting_structure": "a calculated one from the Materials Project"}, "ground_state": {"method": "r²SCAN", "program": "dft", "energy_above_hull_meV_per_atom": 17, "magnetic_order": "none"}, "notes_on_the_results": {"notes": ["The bands have a gap of 2.75 eV, against a gap of 2.77 eV without spin–orbit coupling.", "The sums count the calculated bands' states within 1.2 eV of the band edges, with BoltzTraP2's limit on the Fermi function's argument (fd._FD_XMAX) set to 60. For the second set, our script finds the mean squared velocity at each energy in bins of 0.005 meV, on up to eight randomly shifted k-meshes.", "BoltzTraP2 interpolated the bands from 189 k-points that symmetry leaves distinct, and misses further points near the edges by about 3 meV. The crystal's lattice planes lie up to 13.5 Å apart, so each k-point near a band edge was put on a line of 12 across the zone, at right angles to those planes. As a check, the sums were repeated with lines of half as many, and with a Fourier series that is smoother from one line to the next, each time with other random shifts. That changes the given tables of Seebeck coefficients and conductivities by 5% or less, with a coefficient's size taken as at least 86 μV/K and at most 500. Any that it changes by over 5%, or doesn't give, is null, as is an axis's coefficient wherever its conductivity is. So is any mass or power factor that rests on one, or itself changes by over 10%, or whose best doping isn't settled.", "The highest power factor is sought among the dopings of 10¹⁷ to 10²¹ per cm³ that give the coefficient the carriers' own sign, and leave the Fermi level within 0.5 eV of the gap. At 300 K its coefficient is under 100 μV/K in size, so the carriers' own conduction of heat would leave a poor thermoelectric.", "The remaining notes are on the crystal's structure and ground state.", "Learned potentials relaxed some other structures of this formula and put them higher, and DFT didn't calculate them, so one may still be lower."]}, "run_times": {"this_property": ["r²SCAN+SOC single point with band energies, 3 runs (28 atoms, 18 k-points): from 23 s (bands at 26 k-points) to 2.0 min (bands at 70 k-points) on 16 vCPUs, summing to 3.1 min.", "r²SCAN+SOC single point with band energies (28 atoms, 18 k-points, bands at 107 k-points): 7.5 min on 16 vCPUs (Intel Xeon).", "BoltzTraP2, band interpolation and Boltzmann transport, 3 runs (28 atoms, 25 bands): from 18 s (129 irreducible k-points) to 22 s (189 irreducible k-points) on 4 vCPUs (AMD EPYC), summing to 59 s.", "Together these used 2.9 vCPU-hours."]}}